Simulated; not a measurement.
{"material": "amorphous SiO₂/largely crystalline HfO₂ with an oxide layer of 75% Y and 25% P", "family": "dipole layers between amorphous silica and largely crystalline hafnia", "design": {"dopant": "P", "codopant": "Y", "share": 75}, "added_cations_1e14_per_cm2": {"P": 1.81, "Y": 5.44}, "method": "Learned potentials made this structure. NEP89 quenched the two films, and PET-MAD relaxed them, and then, with every mass set to 25 u, melted the middle of the stack at 5000 K, held it at 3200 K for 4.5 ps, cooled it to 1400 K in 9 ps and then to 100 K, and relaxed it. r²SCAN at 500 eV (PAW, Γ point, dipole correction) then relaxed it for up to 12 steps, towards 0.12 eV/Å. Atoms tagged 0 stayed where the potentials put them, and those tagged 2 moved as one body. The undoped stacks' and crystalline oxides' values were calculated beforehand in the DFT code, with the same PAW files. A threshold shift is the vacuum step of a blank, which is the same stack with a layer of HfO₂, less this stack's. In trials with P alone, no chain of bonds joined the silica to the hafnia in 3 of 16 cells. The shift of such a cell is that of two separate faces with the oxide between them, and not of a bonded gate stack.", "check_against_measurements": "This method missed its check: for six elements, differences between mean shifts were 0.32 V off, where 0.25 was allowed and predicting no change gives 0.44. That supports a large change's direction, and not its size. The other quantities are unchecked. No measured shift was compared for P. Measured with Y alone, in other stacks: −0.14 V for 0.1 nm of its oxide, and −0.22 V for 0.7 nm (Zheng et al., IEEE Transactions on Electron Devices, 2022).", "limits": "There is no silicon channel, gate metal or fixed charge, and the layer was put at the interface by hand. The potentials have no explicit long-range electrostatics. PET-MAD's energies favour large dipoles more than r²SCAN's do, so it probably exaggerates differences between layers. The slab's free faces can set its gap. The melt's height is fixed by an assumed volume for each oxide, which the added thickness mostly repeats.", "note": "This is one small glass. Its step scatters from glass to glass by 0.6 to 1.2 V, depending on the layer, so only the mean of many is a prediction. A state's shares are as the DFT code divides it among the atoms, and another division would give other shares.", "zero_of_the_shifts": "The blank only adds HfO₂ to HfO₂, which should shift nothing, yet its vacuum step lies 0.26 ± 0.05 V from that of the stack with no layer, for an unknown cause. So the zero of these shifts is unsure by about that much, and those from the blank were mostly more negative than the measured ones.", "threshold_shift_of_all_cells_V": {"mean": -0.339, "standard_error": 0.076, "cells": 128, "mean_from_the_stack_with_no_layer": -0.074}, "r2SCAN": {"vacuum_step_hafnia_less_silica_eV": -1.344, "slab_gap_eV": 4.439, "highest_filled_state_shares": {"O": 0.96, "Si": 0.04, "Hf": 0.0, "P": 0.0, "Y": 0.0}, "lowest_empty_state_shares": {"O": 0.43, "Si": 0.0, "Hf": 0.55, "P": 0.0, "Y": 0.02}, "threshold_shift_V": -0.333, "largest_force_left_eV_per_angstrom": 0.099, "dopants": {"P": {"effective_coordination_number": 3.99, "oxygen_bond_angstrom": 1.537, "share_of_its_oxygens_on_Si": 0.12, "share_of_its_oxygens_on_Hf": 0.5}, "Y": {"effective_coordination_number": 5.03, "oxygen_bond_angstrom": 2.253, "share_of_its_oxygens_on_Si": 0.19, "share_of_its_oxygens_on_Hf": 0.65}}, "Si_O_Si_bridges": 45, "oxygens_on_one_Si": 7, "O_O_bonds": 0}, "structure_from_the_learned_potentials": {"cell_angstrom": [10.5, 10.5, 30.0], "elements": "O O O O Si O O Si Si Si O O Si O O O O Si Si O O O O O Si Si O Si O O O O O Si Si Si O Si Si Si Si O O O O O O Si O O O O O O O O O O Si Si Si O O Si O O Si O O O Si O O O Hf O O Hf O O O Hf O O Hf O Hf Hf O O O O Hf Hf Hf O O O Hf Hf O O O O O O O Hf Hf Hf Hf O O Hf Hf O O O O Hf O O Hf Hf O Hf O Hf O O O Hf O O O O O O Hf O O O O O O P P O O Y O O Y O O O O Y O Y O O O O Y Y", "tags": "0100101111100111011011101001101010000000011100100110101000010000011011102121121212222122211211122112222222111111122211111211211212121212222212111111111111111111111111", "positions_angstrom": [[6.782, 2.084, 7.669], [8.627, 8.343, 11.055], [2.41, 1.189, 8.466], [6.141, 0.869, 5.429], [0.848, 8.123, 14.233], [6.708, 7.78, 6.698], [5.371, 8.83, 14.338], [9.822, 2.533, 10.953], [10.004, 4.669, 9.843], [5.968, 9.065, 12.869], [3.322, 4.66, 12.825], [4.824, 8.987, 5.55], [7.979, 6.825, 7.116], [5.209, 2.559, 12.192], [4.656, 6.252, 9.945], [9.751, 6.124, 10.516], [10.348, 5.186, 8.351], [2.369, 0.46, 9.934], [8.565, 7.12, 10.011], [9.706, 1.882, 8.072], [1.343, 0.976, 11.045], [7.966, 6.649, 13.15], [8.751, 3.655, 10.293], [5.014, 4.557, 7.866], [5.16, 1.157, 11.276], [10.426, 5.354, 6.736], [1.465, 5.712, 6.284], [2.443, 5.46, 13.975], [2.137, 9.395, 9.503], [2.702, 5.34, 8.562], [0.569, 3.573, 10.484], [10.083, 3.88, 6.179], [9.719, 2.28, 12.548], [9.359, 0.531, 8.906], [7.016, 2.098, 6.056], [4.957, 0.007, 6.158], [5.346, 5.989, 5.608], [6.513, 0.741, 8.526], [1.21, 9.049, 8.19], [5.143, 7.518, 6.218], [9.977, 2.309, 6.525], [7.17, 6.351, 10.245], [7.586, 9.238, 13.199], [0.304, 2.239, 15.008], [9.336, 6.486, 6.24], [7.905, 10.429, 8.545], [3.787, 0.67, 10.67], [2.366, 6.455, 7.435], [0.948, 1.643, 6.19], [5.61, 7.892, 11.808], [6.184, 1.236, 10.035], [7.331, 5.355, 7.305], [10.081, 8.253, 13.213], [8.602, 1.874, 5.716], [4.037, 3.802, 10.362], [1.222, 7.476, 7.98], [6.362, 3.542, 5.656], [3.753, 7.246, 7.081], [2.174, 0.802, 6.87], [5.808, 6.461, 11.061], [5.979, 4.816, 6.586], [10.334, 9.829, 8.465], [5.356, 10.391, 7.755], [4.13, 4.898, 9.183], [1.809, 9.721, 6.842], [1.806, 6.91, 13.613], [4.508, 4.043, 11.92], [3.577, 0.885, 6.05], [9.36, 1.064, 10.406], [5.7, 5.154, 12.052], [8.607, 8.042, 12.68], [8.545, 7.534, 8.436], [7.547, 5.516, 22.744], [9.278, 8.651, 19.057], [2.295, 6.635, 23.041], [2.236, 6.764, 20.886], [9.223, 1.788, 20.758], [9.297, 1.383, 23.042], [9.236, 6.689, 20.952], [7.545, 8.042, 22.552], [4.101, 6.322, 18.833], [4.045, 4.051, 24.141], [4.037, 2.794, 22.558], [5.795, 8.007, 24.504], [2.295, 1.386, 23.042], [7.846, 4.412, 19.126], [5.797, 6.633, 23.036], [4.044, 9.3, 24.139], [2.298, 5.201, 24.571], [0.582, 1.091, 18.86], [7.169, 9.856, 20.172], [0.542, 8.041, 22.555], [7.757, 7.987, 20.287], [0.358, 1.154, 16.856], [3.971, 2.794, 20.337], [5.798, 5.199, 24.564], [0.543, 2.792, 22.56], [6.367, 10.146, 17.515], [6.63, 9.782, 15.611], [5.796, 1.384, 23.041], [9.296, 2.756, 24.512], [2.293, 8.008, 24.51], [5.795, 10.448, 24.567], [2.296, 10.45, 24.568], [4.045, 0.269, 22.748], [7.545, 2.792, 22.556], [3.718, 2.875, 16.151], [9.533, 4.494, 17.916], [5.548, 0.22, 19.234], [0.756, 2.446, 20.288], [4.006, 7.611, 20.368], [7.152, 7.146, 18.618], [10.389, 4.252, 19.867], [0.545, 9.297, 24.139], [7.546, 9.296, 24.137], [9.296, 10.446, 24.569], [4.157, 9.365, 19.635], [0.152, 6.356, 18.329], [5.859, 6.911, 20.852], [9.387, 7.848, 17.108], [9.695, 10.111, 16.912], [7.546, 0.267, 22.75], [6.037, 5.551, 18.98], [7.338, 2.892, 20.411], [9.295, 8.005, 24.507], [0.454, 6.126, 20.224], [5.596, 4.095, 20.391], [7.547, 4.05, 24.137], [7.139, 1.784, 18.779], [9.295, 5.199, 24.566], [4.467, 1.841, 18.672], [0.546, 4.048, 24.143], [2.41, 1.576, 20.977], [5.794, 2.759, 24.509], [4.766, 0.751, 15.699], [0.546, 0.265, 22.749], [0.548, 5.514, 22.75], [2.294, 2.758, 24.514], [9.298, 6.633, 23.037], [4.037, 8.044, 22.554], [5.446, 4.544, 17.398], [4.045, 5.518, 22.749], [7.395, 1.075, 15.184], [2.404, 3.706, 19.436], [3.175, 5.565, 15.377], [3.421, 1.477, 15.54], [0.178, 3.803, 15.025], [1.455, 9.603, 14.147], [0.304, 7.72, 15.72], [8.832, 0.317, 18.945], [9.468, 2.546, 17.459], [1.149, 4.374, 13.98], [7.754, 2.527, 13.709], [8.678, 5.852, 16.765], [0.652, 4.29, 16.417], [9.233, 4.144, 14.682], [2.303, 0.84, 16.4], [7.416, 5.827, 15.025], [7.789, 8.159, 15.9], [1.143, 0.951, 13.167], [5.638, 0.057, 12.343], [2.991, 1.612, 14.089], [5.734, 1.553, 20.944], [6.617, 3.793, 14.946], [5.987, 2.479, 16.686], [3.212, 4.727, 17.295]]}, "structure_after_r2SCAN": {"cell_angstrom": [10.5, 10.5, 30.0], "elements": "O O O O Si O O Si Si Si O O Si O O O O Si Si O O O O O Si Si O Si O O O O O Si Si Si O Si Si Si Si O O O O O O Si O O O O O O O O O O Si Si Si O O Si O O Si O O O Si O O O Hf O O Hf O O O Hf O O Hf O Hf Hf O O O O Hf Hf Hf O O O Hf Hf O O O O O O O Hf Hf Hf Hf O O Hf Hf O O O O Hf O O Hf Hf O Hf O Hf O O O Hf O O O O O O Hf O O O O O O P P O O Y O O Y O O O O Y O Y O O O O Y Y", "tags": "0100101111100111011011101001101010000000011100100110101000010000011011102121121212222122211211122112222222111111122211111211211212121212222212111111111111111111111111", "positions_angstrom": [[6.782, 2.084, 7.669], [8.734, 8.297, 11.032], [2.41, 1.189, 8.466], [6.141, 0.869, 5.429], [1.094, 8.107, 14.086], [6.708, 7.78, 6.698], [5.618, 8.73, 14.396], [10.284, 2.376, 10.908], [10.159, 4.628, 9.874], [6.089, 8.937, 12.88], [3.51, 4.659, 12.716], [4.824, 8.987, 5.55], [7.979, 6.825, 7.116], [5.242, 2.446, 12.159], [4.713, 6.211, 9.97], [9.869, 6.099, 10.517], [10.348, 5.186, 8.351], [2.345, 0.49, 9.916], [8.667, 7.068, 9.995], [9.706, 1.882, 8.072], [1.249, 1.175, 10.89], [8.188, 6.614, 13.164], [9.047, 3.547, 10.452], [5.014, 4.557, 7.866], [5.13, 1.032, 11.318], [10.426, 5.354, 6.736], [1.465, 5.712, 6.284], [2.67, 5.471, 13.859], [2.105, 9.423, 9.532], [2.702, 5.34, 8.562], [0.859, 3.602, 10.352], [10.083, 3.88, 6.179], [10.166, 2.221, 12.544], [9.359, 0.531, 8.906], [7.016, 2.098, 6.056], [4.957, 0.007, 6.158], [5.346, 5.989, 5.608], [6.513, 0.741, 8.526], [1.21, 9.049, 8.19], [5.143, 7.518, 6.218], [9.977, 2.309, 6.525], [7.28, 6.281, 10.214], [7.72, 9.201, 13.149], [0.772, 2.194, 15.03], [9.336, 6.486, 6.24], [7.905, 10.429, 8.545], [3.638, 0.641, 10.875], [2.366, 6.455, 7.435], [0.948, 1.643, 6.19], [5.743, 7.721, 11.876], [6.06, 1.14, 10.015], [7.331, 5.355, 7.305], [10.26, 8.292, 13.158], [8.602, 1.874, 5.716], [4.104, 3.736, 10.3], [1.222, 7.476, 7.98], [6.362, 3.542, 5.656], [3.753, 7.246, 7.081], [2.174, 0.802, 6.87], [5.927, 6.343, 11.037], [5.979, 4.816, 6.586], [10.334, 9.829, 8.465], [5.356, 10.391, 7.755], [4.13, 4.898, 9.183], [1.809, 9.721, 6.842], [2.01, 6.89, 13.43], [4.648, 3.944, 11.836], [3.577, 0.885, 6.05], [9.382, 1.043, 10.41], [5.899, 4.98, 11.943], [8.781, 8.014, 12.653], [8.545, 7.534, 8.436], [7.859, 5.491, 22.591], [9.611, 8.623, 18.939], [2.607, 6.61, 22.888], [2.577, 6.743, 20.743], [9.544, 1.786, 20.595], [9.609, 1.358, 22.889], [9.509, 6.665, 20.812], [7.857, 8.017, 22.399], [4.436, 6.268, 18.692], [4.357, 4.026, 23.988], [4.349, 2.77, 22.404], [6.108, 7.982, 24.35], [2.607, 1.361, 22.889], [8.208, 4.4, 19.018], [6.109, 6.608, 22.882], [4.356, 9.275, 23.986], [2.61, 5.176, 24.417], [0.99, 0.886, 18.828], [7.525, 9.863, 20.029], [0.854, 8.016, 22.401], [8.064, 7.982, 20.141], [0.846, 1.049, 16.845], [4.291, 2.737, 20.153], [6.11, 5.174, 24.411], [0.855, 2.767, 22.406], [6.798, 10.146, 17.367], [7.018, 9.777, 15.459], [6.108, 1.359, 22.887], [9.608, 2.731, 24.359], [2.605, 7.983, 24.357], [6.107, 10.423, 24.414], [2.608, 10.425, 24.415], [4.357, 0.244, 22.595], [7.857, 2.766, 22.403], [4.066, 2.854, 16.045], [9.93, 4.499, 17.854], [5.912, 0.181, 19.063], [1.069, 2.414, 20.106], [4.345, 7.572, 20.216], [7.459, 7.142, 18.471], [10.792, 4.3, 19.792], [0.857, 9.272, 23.986], [7.858, 9.271, 23.984], [9.608, 10.421, 24.416], [4.54, 9.308, 19.462], [0.504, 6.367, 18.216], [6.184, 6.877, 20.705], [9.743, 7.822, 16.995], [10.098, 10.083, 16.787], [7.858, 0.242, 22.597], [6.383, 5.523, 18.827], [7.661, 2.861, 20.256], [9.607, 7.98, 24.354], [0.765, 6.194, 20.122], [5.906, 4.048, 20.201], [7.859, 4.025, 23.984], [7.49, 1.795, 18.603], [9.607, 5.174, 24.413], [4.824, 1.788, 18.501], [0.858, 4.023, 23.99], [2.717, 1.579, 20.832], [6.107, 2.734, 24.355], [5.19, 0.773, 15.535], [0.858, 0.24, 22.596], [0.86, 5.489, 22.597], [2.606, 2.734, 24.361], [9.61, 6.608, 22.884], [4.349, 8.019, 22.401], [5.852, 4.597, 17.177], [4.357, 5.493, 22.596], [7.8, 1.078, 15.024], [2.746, 3.607, 19.18], [3.44, 5.603, 15.236], [3.818, 1.452, 15.435], [0.549, 3.742, 15.024], [1.754, 9.565, 13.971], [0.641, 7.699, 15.592], [9.174, 0.302, 18.779], [10.023, 2.506, 17.54], [1.406, 4.362, 13.918], [8.182, 2.562, 13.567], [9.03, 5.822, 16.678], [1.054, 4.296, 16.376], [9.58, 4.0, 14.748], [2.764, 0.719, 16.295], [7.622, 5.823, 15.05], [8.155, 8.155, 15.8], [1.496, 0.957, 13.124], [5.632, -0.131, 12.292], [3.353, 1.582, 13.996], [6.055, 1.514, 20.779], [6.97, 3.768, 14.806], [6.374, 2.48, 16.529], [3.554, 4.745, 17.148]]}, "run_times": ["melt and quench of 2 cells with the learned potential PET-MAD, 64 runs (166 atoms): 2,109 to 5,119 s each on 4 vCPUs (AMD EPYC, Intel Xeon).", "r²SCAN relaxation, 128 runs (166 atoms): 110 to 1,414 s each on 16 vCPUs (AMD EPYC, Intel Xeon).", "HSE06 single point, 4 runs (166 atoms): 738 to 1,141 s each on 16 vCPUs (Intel Xeon)."]}